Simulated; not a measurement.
{"formula": "Sr3Fe2(SeO3)6", "space_group": "R-3c", "property": "band gap", "method": {"name": "HSE06, without phonons or spin–orbit coupling", "program": "dft", "known_error": "In our tests on 44 magnetic insulators of 3d metals, HSE06 missed the measured gap, mostly an edge of absorption, by 0.7 eV on average, and was usually too wide."}, "notes": ["Excitations within a partly filled d shell can absorb light far below this gap.", "Coordinates of k are in the reciprocal axes of the conventional cell.", "The remaining notes are on the crystal's structure and ground state.", "r²SCAN+U can choose the wrong magnetic order, or give one to a crystal that really has none."], "structure": {"cell": {"a": 8.823, "c": 39.382}, "sites": [["Sr", "18e", 0.4124, 0, 0.25], ["Fe", "6a", 0, 0, 0.25], ["Fe", "6b", 0, 0, 0], ["Se", "36f", 0.0019, 0.2859, 0.8043], ["O", "36f", 0.0386, 0.1973, 0.0313], ["O", "36f", 0.0619, 0.2379, 0.3882], ["O", "36f", 0.0968, 0.2141, 0.2194]], "relaxed_in": "r²SCAN+U (U = 2.5 eV on Fe)", "starting_structure": "a calculated one from the Materials Project"}, "values": {"band_gap_eV": 3.5, "gap_type": "direct", "valence_top_at": "zone-boundary point k = (0, 0.5, 1)", "conduction_bottom_at": "zone-boundary point k = (0, 0.5, 1)", "least_direct_gap_eV": 3.5, "sizes_of_the_largest_moments_within_atomic_spheres_μB": {"Fe": 4.09}}, "ground_state": {"method": "r²SCAN+U", "program": "dft", "energy_above_hull_meV_per_atom": 0, "band_gap_eV": 2.56, "magnetic_order": "ferrimagnetic"}, "notes_on_the_results": {"notes": ["Both edges belong to the spin of the negative moments.", "The conduction bands are as low at Γ, to within 0.01 eV.", "The remaining notes are on the crystal's structure and ground state.", "Its opposed Fe moments are equal, as in an antiferromagnet, and it counts as ferrimagnetic only because no symmetry relates their sites."]}, "run_times": {"this_property": ["HSE06 single point with band energies (58 atoms, 4 k-points, bands at 3 k-points, spin-polarised): 84 s on 32 vCPUs (AMD EPYC)."]}}